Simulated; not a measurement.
{"material": "amorphous SiO₂/largely crystalline HfO₂ with an oxide layer of 75% Lu and 25% Sc", "family": "dipole layers between amorphous silica and largely crystalline hafnia", "design": {"dopant": "Sc", "codopant": "Lu", "share": 75}, "added_cations_1e14_per_cm2": {"Lu": 5.44, "Sc": 1.81}, "method": "Learned potentials made this structure. NEP89 quenched the two films, and PET-MAD relaxed them, and then, with every mass set to 25 u, melted the middle of the stack at 5000 K, held it at 3200 K for 4.5 ps, cooled it to 1400 K in 9 ps and then to 100 K, and relaxed it. r²SCAN at 500 eV (PAW, Γ point, dipole correction) then relaxed it for up to 12 steps, towards 0.12 eV/Å. Atoms tagged 0 stayed where the potentials put them, and those tagged 2 moved as one body. The undoped stacks' and crystalline oxides' values were calculated beforehand in the DFT code, with the same PAW files. A threshold shift is the vacuum step of a blank, which is the same stack with a layer of HfO₂, less this stack's.", "check_against_measurements": "This method missed its check: for six elements, differences between mean shifts were 0.32 V off, where 0.25 was allowed and predicting no change gives 0.44. That supports a large change's direction, and not its size. The other quantities are unchecked. No measured shift was compared for Lu. Measured with Sc alone, in other stacks: −0.05 V for a whole film of its oxide, with fixed charge taken out (Adachi et al., ECS Transactions 11(4), 157, 2007).", "limits": "There is no silicon channel, gate metal or fixed charge, and the layer was put at the interface by hand. The potentials have no explicit long-range electrostatics. PET-MAD's energies favour large dipoles more than r²SCAN's do, so it probably exaggerates differences between layers. The slab's free faces can set its gap. The melt's height is fixed by an assumed volume for each oxide, which the added thickness mostly repeats.", "note": "This is one small glass. Its step scatters from glass to glass by 0.6 to 1.2 V, depending on the layer, so only the mean of many is a prediction. A state's shares are as the DFT code divides it among the atoms, and another division would give other shares.", "zero_of_the_shifts": "The blank only adds HfO₂ to HfO₂, which should shift nothing, yet its vacuum step lies 0.26 ± 0.05 V from that of the stack with no layer, for an unknown cause. So the zero of these shifts is unsure by about that much, and those from the blank were mostly more negative than the measured ones. This layer's mean shift is negative from the blank and positive from the stack with no layer, so the calculation doesn't show which way it moves a threshold.", "threshold_shift_of_all_cells_V": {"mean": -0.256, "standard_error": 0.078, "cells": 124, "mean_from_the_stack_with_no_layer": 0.012}, "r2SCAN": {"vacuum_step_hafnia_less_silica_eV": -2.38, "slab_gap_eV": 4.214, "highest_filled_state_shares": {"O": 0.93, "Si": 0.03, "Hf": 0.0, "Lu": 0.03, "Sc": 0.01}, "lowest_empty_state_shares": {"O": 0.4, "Si": 0.0, "Hf": 0.6, "Lu": 0.0, "Sc": 0.0}, "threshold_shift_V": 0.381, "largest_force_left_eV_per_angstrom": 0.107, "dopants": {"Lu": {"effective_coordination_number": 5.25, "oxygen_bond_angstrom": 2.191, "share_of_its_oxygens_on_Si": 0.42, "share_of_its_oxygens_on_Hf": 0.54}, "Sc": {"effective_coordination_number": 3.62, "oxygen_bond_angstrom": 1.977, "share_of_its_oxygens_on_Si": 1.0, "share_of_its_oxygens_on_Hf": 0.0}}, "Si_O_Si_bridges": 39, "oxygens_on_one_Si": 18, "O_O_bonds": 0}, "HSE06_on_that_structure": {"vacuum_step_hafnia_less_silica_eV": -2.535, "slab_gap_eV": 5.297}, "structure_from_the_learned_potentials": {"cell_angstrom": [10.5, 10.5, 29.0], "elements": "O O O O Si O O Si O O O Si O O Si O O Si O O O O O O O O O O Si O Si O Si O O Si O Si O O O O Si O Si O O Si O O Si Si Si O O Si O O O O O Si Si O Si Si O Si Si Si O O O O O O O O O O O Hf Hf O Hf Hf O O O O O O O O O O O O O Hf O Hf O Hf O O O Hf O O O O Hf O O O O O Hf O Hf O Hf Hf Hf Hf Hf Hf Hf Hf O O O Hf Hf O O Hf O O O Hf O Hf O O O O Lu Sc Lu Sc O Lu O O O O Lu Lu Lu O O O", "tags": "10111101010011110011001101001001100010001001010101010111000000010100100111211111222121211122212122222212121112221111221211211111212212222222111211111111111111111111", "positions_angstrom": [[1.292, 2.286, 9.399], [8.316, 8.392, 5.414], [4.809, 5.507, 12.287], [2.34, 1.046, 11.87], [3.296, 1.602, 13.033], [6.542, 2.612, 11.839], [6.318, 6.711, 5.235], [2.322, 7.834, 15.744], [1.421, 1.264, 5.489], [6.084, 0.092, 10.557], [6.534, 1.057, 5.914], [5.37, 5.598, 5.927], [3.573, 9.824, 9.941], [4.166, 5.116, 9.586], [8.222, 0.19, 15.218], [1.386, 4.206, 11.129], [9.181, 1.003, 5.555], [1.27, 0.757, 8.786], [7.231, 1.308, 14.575], [10.425, 1.886, 11.543], [0.269, 9.429, 5.69], [5.67, 9.144, 5.722], [9.354, 7.514, 12.252], [3.251, 7.506, 8.911], [2.613, 5.385, 7.53], [7.096, 6.732, 11.579], [7.86, 4.992, 8.091], [8.038, 2.604, 7.272], [5.541, 6.952, 12.111], [3.978, 0.631, 5.69], [2.709, 4.539, 6.146], [9.174, 6.226, 9.965], [3.39, 8.263, 10.333], [3.137, 3.019, 6.443], [5.168, 0.045, 7.987], [8.206, 8.943, 8.314], [0.893, 10.327, 10.049], [0.126, 0.5, 6.073], [1.202, 4.577, 5.554], [2.591, 0.856, 7.859], [4.761, 0.884, 12.793], [9.595, 8.329, 7.736], [6.825, 8.054, 5.997], [4.793, 7.852, 11.032], [2.78, 1.459, 6.358], [4.511, 1.808, 10.197], [8.992, 4.563, 5.752], [8.457, 7.329, 10.881], [10.44, 6.802, 5.761], [2.542, 1.366, 14.438], [10.389, 5.257, 6.234], [0.838, 0.533, 11.565], [3.793, 6.082, 8.371], [0.503, 3.424, 15.425], [9.541, 3.676, 9.87], [5.615, 1.4, 11.449], [3.939, 5.173, 5.258], [8.042, 10.459, 7.749], [7.034, 8.044, 7.626], [0.086, 0.824, 7.685], [4.993, 6.322, 7.328], [9.786, 8.22, 6.12], [7.77, 4.099, 6.742], [8.221, 8.648, 9.928], [9.235, 4.966, 8.961], [4.787, 0.295, 9.528], [6.305, 4.276, 6.083], [5.329, 0.082, 6.364], [0.41, 3.08, 10.515], [7.97, 1.132, 6.637], [10.423, 5.112, 7.869], [2.183, 7.918, 11.325], [7.518, 8.548, 18.682], [7.615, 0.308, 16.803], [5.785, 7.042, 23.71], [10.05, 8.85, 18.019], [4.635, 3.573, 20.141], [7.37, 3.219, 16.876], [2.003, 6.955, 19.504], [9.94, 6.995, 20.066], [8.547, 1.791, 21.948], [1.827, 8.788, 23.337], [4.414, 0.039, 22.237], [4.54, 8.901, 18.088], [9.661, 3.541, 22.237], [5.918, 5.055, 19.62], [5.826, 5.286, 21.754], [10.152, 5.107, 17.887], [7.089, 0.33, 19.619], [5.06, 7.003, 19.959], [8.227, 7.037, 23.763], [2.975, 0.039, 23.761], [3.298, 5.289, 21.949], [4.835, 1.604, 17.893], [0.534, 7.041, 23.709], [1.71, 3.477, 19.425], [5.785, 3.538, 23.712], [0.577, 8.787, 21.752], [2.975, 3.538, 23.765], [1.827, 5.288, 23.337], [8.226, 0.038, 23.761], [7.079, 8.788, 23.338], [3.684, 3.167, 12.791], [1.828, 1.786, 23.337], [3.907, 7.456, 15.787], [0.576, 5.289, 21.751], [6.789, 7.034, 16.281], [0.746, 8.633, 19.639], [9.71, 1.761, 18.237], [3.298, 1.79, 21.948], [8.549, 8.788, 21.948], [8.547, 5.29, 21.947], [0.951, 1.593, 15.585], [5.248, 3.45, 15.395], [4.934, 5.214, 17.832], [10.005, 10.465, 20.106], [8.226, 3.54, 23.764], [5.825, 1.781, 21.755], [0.754, 5.224, 19.668], [0.575, 1.78, 21.753], [0.932, 1.635, 19.373], [4.604, 0.078, 20.158], [7.078, 1.787, 23.339], [5.844, 8.989, 19.65], [3.387, 0.059, 17.509], [8.711, 3.606, 18.412], [8.671, 10.322, 18.498], [6.408, 4.982, 16.324], [4.412, 3.54, 22.241], [5.669, 1.819, 19.698], [2.975, 7.038, 23.762], [5.826, 8.786, 21.754], [4.763, 0.092, 15.896], [9.664, 0.04, 22.236], [7.078, 5.288, 23.339], [3.298, 8.789, 21.947], [0.535, 3.541, 23.707], [4.413, 7.041, 22.238], [5.785, 0.04, 23.71], [0.534, 0.039, 23.709], [9.76, 3.744, 20.141], [5.988, 1.739, 16.109], [7.116, 3.286, 19.626], [9.664, 7.039, 22.235], [2.21, 9.356, 16.327], [7.81, 9.192, 14.763], [1.997, 10.287, 19.224], [7.06, 5.146, 14.401], [7.964, 7.099, 14.085], [0.789, 8.092, 12.64], [5.767, 3.857, 13.307], [3.346, 4.299, 11.119], [7.514, 5.406, 18.305], [3.677, 6.912, 18.077], [1.826, 6.728, 16.886], [1.463, 7.388, 14.445], [0.385, 9.968, 12.654], [5.807, 7.698, 13.532], [5.624, 8.661, 15.426], [8.713, 7.084, 17.633], [0.505, 5.446, 15.836], [9.346, 6.582, 15.615], [1.838, 1.482, 17.386], [9.794, 0.523, 15.293]]}, "structure_after_r2SCAN": {"cell_angstrom": [10.5, 10.5, 29.0], "elements": "O O O O Si O O Si O O O Si O O Si O O Si O O O O O O O O O O Si O Si O Si O O Si O Si O O O O Si O Si O O Si O O Si Si Si O O Si O O O O O Si Si O Si Si O Si Si Si O O O O O O O O O O O Hf Hf O Hf Hf O O O O O O O O O O O O O Hf O Hf O Hf O O O Hf O O O O Hf O O O O O Hf O Hf O Hf Hf Hf Hf Hf Hf Hf Hf O O O Hf Hf O O Hf O O O Hf O Hf O O O O Lu Sc Lu Sc O Lu O O O O Lu Lu Lu O O O", "tags": "10111101010011110011001101001001100010001001010101010111000000010100100111211111222121211122212122222212121112221111221211211111212212222222111211111111111111111111", "positions_angstrom": [[1.28, 2.291, 9.4], [8.316, 8.392, 5.414], [4.863, 5.529, 12.261], [2.404, 1.099, 11.839], [3.384, 1.624, 12.995], [6.635, 2.632, 11.741], [6.318, 6.711, 5.235], [2.532, 7.776, 15.65], [1.421, 1.264, 5.489], [6.131, 0.091, 10.52], [6.534, 1.057, 5.914], [5.37, 5.598, 5.927], [3.6, 9.835, 9.962], [4.162, 5.125, 9.594], [8.426, 0.096, 15.134], [1.381, 4.2, 11.158], [9.181, 1.003, 5.555], [1.27, 0.757, 8.786], [7.445, 1.189, 14.443], [10.461, 1.882, 11.565], [0.269, 9.429, 5.69], [5.67, 9.144, 5.722], [9.434, 7.542, 12.188], [3.281, 7.519, 8.897], [2.613, 5.385, 7.53], [7.165, 6.71, 11.538], [7.86, 4.992, 8.091], [8.038, 2.604, 7.272], [5.615, 6.96, 12.079], [3.978, 0.631, 5.69], [2.709, 4.539, 6.146], [9.224, 6.249, 9.929], [3.453, 8.265, 10.316], [3.137, 3.019, 6.443], [5.168, 0.045, 7.987], [8.206, 8.943, 8.314], [0.924, 10.332, 10.06], [0.126, 0.5, 6.073], [1.202, 4.577, 5.554], [2.591, 0.856, 7.859], [4.859, 0.943, 12.753], [9.595, 8.329, 7.736], [6.825, 8.054, 5.997], [4.863, 7.874, 11.014], [2.78, 1.459, 6.358], [4.562, 1.817, 10.171], [8.992, 4.563, 5.752], [8.511, 7.344, 10.84], [10.44, 6.802, 5.761], [2.676, 1.332, 14.413], [10.389, 5.257, 6.234], [0.906, 0.551, 11.565], [3.793, 6.082, 8.371], [0.647, 3.338, 15.413], [9.537, 3.687, 9.893], [5.7, 1.418, 11.386], [3.939, 5.173, 5.258], [8.042, 10.459, 7.749], [7.034, 8.044, 7.626], [0.086, 0.824, 7.685], [4.993, 6.322, 7.328], [9.786, 8.22, 6.12], [7.77, 4.099, 6.742], [8.232, 8.671, 9.929], [9.235, 4.966, 8.961], [4.811, 0.296, 9.522], [6.305, 4.276, 6.083], [5.329, 0.082, 6.364], [0.406, 3.079, 10.523], [7.97, 1.132, 6.637], [10.423, 5.112, 7.869], [2.255, 7.898, 11.312], [7.778, 8.468, 18.529], [7.813, 0.261, 16.712], [6.082, 6.952, 23.573], [10.305, 8.766, 17.888], [4.933, 3.471, 20.016], [7.644, 3.152, 16.702], [2.27, 6.867, 19.378], [10.209, 6.91, 19.944], [8.845, 1.7, 21.811], [2.125, 8.697, 23.199], [4.711, -0.051, 22.1], [4.842, 8.817, 17.91], [9.959, 3.45, 22.1], [6.191, 4.955, 19.482], [6.123, 5.195, 21.617], [10.411, 5.052, 17.74], [7.375, 0.219, 19.518], [5.325, 6.915, 19.828], [8.524, 6.946, 23.626], [3.273, -0.052, 23.624], [3.596, 5.199, 21.812], [5.126, 1.522, 17.77], [0.832, 6.95, 23.571], [1.973, 3.398, 19.32], [6.082, 3.448, 23.575], [0.875, 8.696, 21.614], [3.273, 3.448, 23.627], [2.124, 5.198, 23.199], [8.524, -0.052, 23.624], [7.377, 8.697, 23.201], [3.733, 3.202, 12.785], [2.125, 1.696, 23.2], [4.108, 7.357, 15.69], [0.873, 5.199, 21.613], [7.013, 6.941, 16.194], [1.017, 8.542, 19.496], [9.992, 1.671, 18.072], [3.596, 1.7, 21.811], [8.847, 8.698, 21.81], [8.844, 5.199, 21.809], [1.112, 1.52, 15.583], [5.444, 3.399, 15.305], [5.186, 5.116, 17.721], [10.268, 10.386, 19.971], [8.524, 3.45, 23.627], [6.123, 1.69, 21.618], [1.016, 5.141, 19.521], [0.872, 1.689, 21.615], [1.194, 1.549, 19.262], [4.88, -0.017, 20.013], [7.376, 1.696, 23.202], [6.116, 8.898, 19.506], [3.659, 0.003, 17.399], [8.999, 3.53, 18.233], [8.935, 10.24, 18.364], [6.65, 4.892, 16.203], [4.71, 3.449, 22.104], [5.974, 1.722, 19.563], [3.273, 6.948, 23.625], [6.124, 8.696, 21.617], [4.962, 0.053, 15.76], [9.961, -0.051, 22.098], [7.376, 5.198, 23.202], [3.596, 8.698, 21.81], [0.833, 3.45, 23.569], [4.711, 6.95, 22.101], [6.083, -0.051, 23.573], [0.832, -0.052, 23.571], [10.013, 3.664, 19.992], [6.214, 1.678, 15.954], [7.396, 3.178, 19.436], [9.961, 6.949, 22.098], [2.457, 9.295, 16.236], [8.016, 9.087, 14.734], [2.26, 10.189, 19.134], [7.214, 5.091, 14.279], [8.106, 7.027, 13.967], [0.871, 8.095, 12.61], [5.851, 3.872, 13.202], [3.337, 4.296, 11.099], [7.782, 5.32, 18.184], [3.938, 6.822, 17.937], [2.025, 6.675, 16.788], [1.664, 7.34, 14.352], [0.509, 9.974, 12.665], [5.94, 7.688, 13.496], [5.833, 8.598, 15.419], [8.96, 7.002, 17.474], [0.75, 5.394, 15.649], [9.548, 6.47, 15.448], [2.122, 1.414, 17.327], [9.994, 0.415, 15.25]]}, "run_times": ["melt and quench of 2 cells with the learned potential PET-MAD, 64 runs (164 atoms): 2,024 to 5,140 s each on 4 vCPUs (AMD EPYC, Intel Xeon).", "r²SCAN relaxation, 128 runs (164 atoms): 130 to 1,020 s each on 16 vCPUs (AMD EPYC, Intel Xeon).", "HSE06 single point, 4 runs (164 atoms): 425 to 596 s each on 16 vCPUs (AMD EPYC)."]}